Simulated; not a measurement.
{"formula": "Y2W3O12", "space_group": "Pbcn", "property": "point defect", "of": {"defect": "C on O's site", "site": ["O", "8d", 0.0329, 0.1802, 0.431]}, "method": {"name": "r²SCAN supercell at one k-point, searched from several starting structures in PBEsol, corrected for its size, and set against HSE06's band edges", "program": "VASP 6.6.1, with our DFT code for the band edges and the permittivity, and pydefect 0.10.1 for the correction", "known_error": "Twenty-four acceptors' levels were 0.26 eV from measured ones on average, and mostly too deep; formation energies were 0.5 eV off for Schottky and Frenkel pairs, nearly all in halides, and a like calculation of neutral oxygen vacancies was 0.8 eV off."}, "notes": ["The band edges are HSE06's, by our DFT code, 6.2 eV apart. Aligned by the mean electrostatic potential, HSE06's valence-band top lies 0.71 eV below r²SCAN's, and its conduction-band bottom 0.42 eV above r²SCAN's, whose gap is 5.02 eV with the supercell's settings. These values leave out spin–orbit coupling, which narrows the ground state's gap by 0.02 eV. Unless it is said below, a deep level stays put while those edges move, so its depth changes by that edge's shift.", "The remaining notes are on the crystal's structure and ground state.", "A real form can lie above another if it is made at high pressure or temperature. DFT can also misrank two forms, as r²SCAN puts rutile above anatase, and hcp Co above bcc.", "In a wide-gap oxide of Ti, V, Nb, Ta, Mo or W, the gap in r²SCAN is typically 0 to 15% below the measured edge of absorption, by our tests."], "caution": "Some of these results are doubtful; see the notes after them.", "values": {"stable_charges": null, "transition_levels": null, "formation_energy_with_fermi_level_at_valence_band_top_eV": null, "formation_energy_with_fermi_level_in_mid_gap_eV": null}, "structure": {"cell": {"a": 14.05, "b": 10.05, "c": 10.158}, "sites": [["Y", "8d", 0.1179, 0.2508, 0.032], ["W", "4c", 0, 0.5256, 0.25], ["W", "8d", 0.143, 0.1085, 0.3844], ["O", "8d", 0.0329, 0.1802, 0.431], ["O", "8d", 0.0616, 0.3727, 0.8646], ["O", "8d", 0.0831, 0.4232, 0.1662], ["O", "8d", 0.139, 0.0658, 0.9121], ["O", "8d", 0.1627, 0.1394, 0.2145], ["O", "8d", 0.236, 0.18, 0.4794]], "relaxed_in": "r²SCAN", "starting_structure": "a calculated one from the Materials Project"}, "ground_state": {"method": "r²SCAN", "program": "our DFT code", "energy_above_hull_meV_per_atom": 17, "magnetic_order": "none"}, "notes_on_the_results": {"notes": ["Charges from +4 to −2 were calculated, in a supercell of 68 atoms whose images lie 10.1 Å apart. There, at one mean-value k-point, away from Γ, VASP relaxed 22 defect structures with PBEsol, and then, with r²SCAN, the best at each charge that the defect held. A relaxation stops, often at its first step in the second functional, once it is predicted to gain under 4 meV more in the first or 8 meV in the second, and that gain is counted. One that runs out of steps may have up to 50 meV left. The size correction (after Kumagai and Oba) uses a static permittivity of 5.9 to 6.3 by axis. Of three sites it is on the one that is lowest at a charge of −2, by 0.29 and 0.36 eV in PBEsol. Its other charges were started only there, and on another site its levels may differ. Of the six sites that O has, only three were calculated.", "The defect's levels aren't settled, since at a charge of +4 and +2 the whole cell rearranged. Started from the same rearrangement, the perfect supercell gains nothing that matters in PBEsol, so the rearrangement is the defect's own, and reaches too far for this cell.", "The study goes on without counting those runs of the defect, so none of the numbers below is settled. As the Fermi level rises through the gap, the defect's charge goes from +4 to +3, then +2, then +1, then 0, then −1, then −2. (+4/+3) lies 0.16 eV above the valence-band top and 5.99 eV below the conduction-band bottom. (+3/+2) lies 1.78 eV above the valence-band top and 4.37 eV below the conduction-band bottom. (+2/+1) lies 2.03 eV above the valence-band top and 4.12 eV below the conduction-band bottom. (+1/0) lies 3.17 eV above the valence-band top and 2.98 eV below the conduction-band bottom. (0/−1) lies 4.10 eV above the valence-band top and 2.05 eV below the conduction-band bottom. (−1/−2) lies 4.92 eV above the valence-band top and 1.23 eV below the conduction-band bottom.", "At a charge of −2, it has 1 W at 1.83 Å and 1 Y at 2.36 Å, where O had 1 W at 1.77 Å and 1 Y at 2.27 Å, and lies 1.1 Å off the site, and one O atom has moved 0.7 Å away from the defect's site. At a charge of −1, with one unpaired electron and 55% of the atoms' spin on one C, it has 1 W at 1.87 Å and 1 Y at 2.37 Å, where O had 1 W at 1.77 Å and 1 Y at 2.27 Å. At a charge of 0, with two unpaired electrons and 60% of the atoms' spin on one C, it has 1 W at 1.96 Å and 1 Y at 2.47 Å, where O had 1 W at 1.77 Å and 1 Y at 2.27 Å. At a charge of +1, with one unpaired electron and 49% of the atoms' spin on one C, it has 1 O at 1.37 Å, where O had 1 W at 1.77 Å and 1 Y at 2.27 Å (of which 1 Y is now 2.47 Å away and 1 W is now 1.98 Å away), and lies 0.9 Å off the site, and one O atom has moved 1.0 Å towards the defect's site. At a charge of +2, it has 2 O at 1.45 Å, where O had 1 W at 1.77 Å and 1 Y at 2.27 Å (of which 1 Y is now 2.48 Å away and 1 W is now 2.06 Å away), and lies 1.2 Å off the site, and 4 O atoms have moved 0.7 to 0.9 Å towards the defect's site.", "Formation energy, not settled: 5.66 eV with the Fermi level in mid-gap (−1.39 eV at the valence-band top and 2.47 eV at the conduction-band bottom), under the conditions of growth that favour the defect most, with chemical potentials, counted from the elements at 0 K, of 0.00 eV for C and −2.45 eV for O, in equilibrium with elemental C, solid Y₂WO₆ from the Materials Project and solid W₉O₂₆ (structure by analogy). Where the energy is below zero, the defect would form until it had moved the Fermi level.", "At a charge of 0 the defect can capture a hole from the valence-band top, which frees 3.17 eV. Its luminescence isn't settled, since its levels aren't, so these numbers are only for information. The atoms then move, by 13.9 amu^½ Å in mass-weighted distance, and give 2.47 eV to phonons, so the emission peaks at 0.71 eV. Of that relaxation, 0.30 eV is the correction for the cell's size, mostly for the ions' polarisation beyond it. The motion and its forces are only those within the cell. By the forces that set off that motion, the phonons' mean energy is 27 meV, and so the Huang–Rhys factor is 91. That makes the band 0.61 eV wide at half its height in the cold, and 0.88 eV at 300 K. The two states' parabolas cross 0.05 eV up, which is the classical barrier to capture without light. Any error in HSE06's gap passes into these energies.", "At a charge of +4 and +2 at least one starting structure didn't settle, or rearranged the whole cell, and is left out. That near the valence-band top, and at so high a charge, (+4/+3) may not lie in the gap at all, given the error of the correction for the cell's size.", "These further numbers aren't settled. States at a charge of +4 and +2 aren't counted, since the whole cell rearranged. If they are counted, then by r²SCAN's own states, at +4, +3, +2, +1, 0, −1 and −2, (+4/+2) lies 1.76 eV above the valence-band top, and (+2/+1) lies 2.78 eV above the valence-band top.", "No charge more positive than +4 was calculated, though it may reach one, so a level may be missing, and the formation energy too high. Each charge's spin was chosen in PBEsol, at a k-point that splits degenerate levels, so a higher one may be the true one. Only the nearest neighbours are listed, so longer bonds may be left out.", "The remaining notes are on the crystal's structure and ground state.", "The crystal lies 17 meV per atom above another structure of this formula, one built by analogy in space group C2/c."]}, "run_times": {"this_property": ["Our DFT code, r²SCAN single point (68 atoms, 8 k-points): 15 s on 16 vCPUs (AMD EPYC).", "Our DFT code, HSE06 single point with band energies (68 atoms, 4 k-points, bands at 3 k-points): 12 min on 32 vCPUs (AMD EPYC).", "Our DFT code, r²SCAN single point with band energies (68 atoms, 18 k-points, bands at 4 k-points): 21 s on 16 vCPUs (AMD EPYC).", "Our DFT code, r²SCAN DFPT Γ-point phonons, permittivity and Born charges with their ground state (68 atoms, 8 k-points, further k-points of its own for the field's response): 7.8 min on 16 vCPUs (AMD EPYC).", "pydefect, finite-size charge corrections, 28 runs: 2 to 4 s each on 4 vCPUs, summing to 74 s.", "Its runs, timed or not, include those on the perfect crystal, and any on an element, but not those behind its hull of competing phases."]}}